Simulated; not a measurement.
{"formula": "CsEuF3", "space_group": "Pm-3m", "property": "magnetic moments under pressure", "method": {"name": "r²SCAN, from cells of slightly less and more volume with the shape and atoms relaxed, at 0 K", "program": "dft", "known_error": "In our tests of r²SCAN on three strongly magnetic metals, the net moment's fall with pressure was within 12% of the measured one in two of them, but three times too small in YFe₂, and in 29 crystals whose d ln m/d ln V was 1 or more, another meta-GGA found no magnetic order in half, and typically differed by a factor of two in the rest."}, "notes": ["The remaining notes are on the crystal's structure and ground state.", "r²SCAN can make the volume of a compound of divalent Eu 5% too small.", "r²SCAN can choose the wrong magnetic order in a metal."], "caution": "The crystal's structure or ground state is in some doubt; see the notes after the results.", "values": {"log_moment_slope_with_log_volume": 0.01, "hydrostatic_bulk_modulus_GPa": 45.9}, "structure": {"cell": {"a": 4.778}, "sites": [["Cs", "1a", 0, 0, 0], ["Eu", "1b", 0.5, 0.5, 0.5], ["F", "3c", 0, 0.5, 0.5]], "relaxed_in": "r²SCAN", "starting_structure": "a calculated one from the Materials Project"}, "ground_state": {"method": "r²SCAN", "program": "dft", "energy_above_hull_meV_per_atom": 19, "magnetic_order": "ferromagnetic", "kind_of_order_is_decided_in_this_method": false}, "notes_on_the_results": {"notes": ["With 2% less and more volume (steps of 0.02 in ln V), and the shape and atoms relaxed, in the same magnetic order, the pressure changes by +0.96 and −0.87 GPa, which is a bulk modulus of 45.9 GPa.", "The integral of the spin density's size, which is 1.42 μB per atom, changes by −0.02% when squeezed and by +0.02% when stretched, so d ln m/d ln V is 0.01. The net moment doesn't change.", "The remaining notes are on the crystal's structure and ground state.", "The magnetic order is undecided, since the lowest states are too close to rank with confidence.", "r²SCAN puts europium's filled 4f states too high, which often closes a gap, and then makes its magnetic order unreliable. In that functional the crystal's electrons nearly fill whole bands, so the real one may well be a semiconductor."]}, "run_times": {"this_property": ["r²SCAN relaxation in a fixed cell, 3 runs (5 atoms, 864 k-points, spin-polarised, 1 step): 7 to 8 s each on 16 vCPUs (AMD EPYC), summing to 22 s."]}}